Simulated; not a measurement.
{"formula": "Hf2Rh", "space_group": "Fd-3m", "property": "thermal expansion", "method": {"name": "harmonic phonons by finite displacements in r²SCAN", "program": "Our DFT code for the forces and phonopy 4.13 for the interpolation, with our own scripts for the force constants and sums", "known_error": "In our tests of r²SCAN, 11 of 136 crystals with a measured structure had an imaginary mode, and in 7 crystals whose lowest mode was at 20i to 73i cm⁻¹, VASP's lay within 9 cm⁻¹ of it."}, "notes": ["The electrons are smeared by 0.15 eV, which weakens any anomaly that comes from the Fermi surface.", "In a metal an imaginary mode can depend on the functional: in our test on a compound without moments, one of about 70i cm⁻¹ in r²SCAN was a real 75 in PBEsol.", "The k-points can move a metal's low modes far: in our tests a denser mesh raised one by half in one metal, and made a large imaginary one real in another.", "The values leave out spin–orbit coupling."], "values": {"mean_linear_expansion_at_300_K_1e-6_per_K": null}, "structure": {"origin_choice": 2, "cell": {"a": 12.304}, "sites": [["Hf", "16c", 0, 0, 0], ["Hf", "48f", 0.4389, 0.125, 0.125], ["Rh", "32e", 0.2218, 0.2218, 0.2218]], "relaxed_in": "r²SCAN", "starting_structure": "a calculated one from the Materials Project"}, "ground_state": {"method": "r²SCAN", "program": "our DFT code", "energy_above_hull_meV_per_atom": 0, "magnetic_order": "none"}, "notes_on_the_results": {"notes": ["No expansion was calculated, since the quasi-harmonic approximation needs every phonon to be real.", "There are imaginary modes at 2 of the 3 wavevectors that were calculated. The lowest calculated mode is 22i cm⁻¹ at X. It has 54% of its kinetic energy on Hf and 46% on Rh. So the crystal, as calculated, would probably distort at 0 K, unless zero-point motion prevents it. Heat can make such a structure stable, which harmonic phonons can't show."]}, "run_times": {"this_property": ["Our DFT code, r²SCAN single point, 2 runs (24 atoms): 64 s (128 k-points) and 2.4 min (6×6×6 k-mesh) on 4 vCPUs (Intel Xeon).", "Our DFT code, r²SCAN single point, 36 runs: from 95 s (24 atoms, 128 k-points) to 14 min (48 atoms, 108 k-points) on 16 vCPUs, summing to 4.4 h.", "phonopy, phonon spectrum and thermal properties from given force constants (24 atoms): 2 s on 4 vCPUs (AMD EPYC).", "phonopy, phonon density of states from given force constants (24 atoms): 1 s on 4 vCPUs (AMD EPYC).", "Together these used 71 vCPU-hours."]}}